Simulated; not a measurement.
{"material": "amorphous Hf₅₁Zr₂₉Al₂₀ oxide", "family": "amorphous high-κ oxides", "design": {"base": "Hf", "second": "Zr", "second_percent": 29, "third": "Al", "third_percent": 20, "fourth": null, "fourth_percent": 0, "nitrogen": 0}, "nominal_atomic_percent": {"Al": 6.9, "Hf": 17.59, "O": 65.52, "Zr": 10.0}, "method": "One cell of this glass, which learned potentials quenched from the melt and DFT then relaxed. One cell's values scatter about the glass's. Springs kept the hot anions from pairing. So fast a quench leaves more disorder than a real glass has, and the composition may really crystallise or unmix. VASP then calculated the cells in r²SCAN+rVV10 at one k-point, without spin. A cell counts as relaxed if no force is over 0.15 eV/Å. A learned potential proposes how the ions follow a strain or a field, and directions in which it slides are pinned. That can leave one cell's modulus a fifth too high. The moduli are Voigt's averages, an upper bound. Neighbours are counted within 1.32 times the cation's usual distance to its three nearest anions, and their means are over the cations. The mean bond length averages each kind of bond's median. The formation energy is from the elements' crystals and molecules, whose runs had their own cutoff and k-meshes, with no correction. The electrons' responses are plain r²SCAN's. The spectrum is of independent electrons on a finer mesh, with the empty bands raised by HSE06's shift. Tauc's line is fitted where α is 30,000 to 200,000 per cm, and no gap is given where it ends well below the cells' lowest transitions. The index is at 633 nm, from ε∞ in a finite field, with that spectrum's dispersion.", "check_against_measurements": {"summary": "Against measurements on dense films and bulk glasses of oxides and oxynitrides, this method's mean error, and its root-mean-square error in a change, were: density 1% low and 5% (45 cases); Young's modulus 18% low and 21% (29 cases); index 1% high and 3% (34 cases); dielectric constant κ 3% low and 37% (76 cases); Tauc gap 13% low and 23% (31 cases, and 1 with no value). Over amorphous materials of all sorts, they were 1% high and 2% for 50 bond lengths, and 1% high and 13% for 53 coordination numbers. No formation energy or thermal conductivity was compared.", "properties": {"density": {"bar": "met", "least_change_taken_as_resolved": "12%"}, "Young's modulus": {"bar": "missed, with an error in a change of 21% (23% among films), against a bar of 11% and 64% for predicting no change", "least_change_taken_as_resolved": "26%"}, "refractive index": {"bar": "missed, with an error in a change of 4.1% among films, against a bar of 3.5% and 19% for predicting no change", "least_change_taken_as_resolved": "7%"}, "dielectric constant κ": {"bar": "missed, with an error in a change of 37% (45% among films), against a bar of 15% and 90% for predicting no change", "least_change_taken_as_resolved": "57%"}, "Tauc gap": {"bar": "missed, with an error in a change of 23%, against a bar of 9% and 39% for predicting no change", "least_change_taken_as_resolved": "26%"}, "mean bond length": {"bar": "missed, with an error in a change of 2.7% among films, against a bar of 2% and 22% for predicting no change", "least_change_taken_as_resolved": "4%"}, "mean coordination number": {"bar": "missed, with an error in a change of 13% (15% among films), against a bar of 10% and 69% for predicting no change", "least_change_taken_as_resolved": "17%"}}}, "atoms_in_the_cell": {"Al": 8, "Hf": 18, "O": 68, "Zr": 10}, "density_g_per_cm3": 7.453, "youngs_modulus_gpa": 166.931, "mean_coordination": 6.333, "mean_bond_length_angstrom": 2.082, "formation_energy_ev_per_atom": -3.609, "static_dielectric_constant": 18.544, "refractive_index": 2.076, "tauc_gap_ev": 5.236, "bulk_modulus_gpa": 139.992, "shear_modulus_gpa": 64.142, "electronic_dielectric_constant": 4.187, "hse06_gap_between_levels_at_gamma_ev": 4.955, "failures": [], "structure_from_the_learned_potential": {"cubic_cell_side_angstrom": 10.683, "positions_angstrom": {"Al": [[5.038, 5.483, 0.604], [10.599, 7.994, 0.208], [9.378, 2.36, 0.386], [5.956, 3.517, 8.904], [10.636, 0.596, 5.9], [6.764, 1.571, 0.412], [3.248, 3.316, 2.139], [1.064, 9.783, 9.004]], "Hf": [[2.441, 5.462, 4.964], [0.847, 5.52, 8.089], [9.09, 3.076, 8.053], [7.627, 6.007, 7.332], [3.273, 7.835, 10.04], [9.198, 8.862, 7.69], [6.471, 0.539, 7.076], [7.731, 9.558, 10.504], [4.486, 8.784, 7.117], [4.18, 0.748, 9.943], [7.729, 9.342, 4.766], [1.889, 10.586, 1.132], [9.814, 0.639, 2.486], [9.08, 3.11, 4.563], [7.159, 3.917, 2.094], [0.405, 4.882, 1.888], [7.754, 7.167, 2.218], [4.189, 5.626, 7.859]], "O": [[8.408, 0.646, 0.644], [0.761, 9.759, 4.807], [4.03, 7.116, 3.672], [7.023, 5.581, 3.357], [7.204, 2.211, 7.934], [2.547, 9.204, 2.67], [4.881, 4.909, 9.649], [4.812, 1.496, 5.957], [3.155, 2.203, 8.755], [8.476, 4.807, 5.874], [2.037, 3.928, 0.861], [5.023, 3.779, 7.436], [8.098, 7.304, 8.784], [9.511, 5.108, 8.204], [3.772, 9.678, 0.427], [0.852, 3.581, 8.452], [7.657, 10.009, 8.498], [6.207, 9.244, 6.282], [9.068, 10.106, 6.097], [10.291, 3.943, 0.18], [1.511, 8.725, 10.532], [10.034, 9.249, 9.542], [1.822, 0.459, 9.781], [9.979, 1.297, 4.34], [6.455, 8.035, 3.714], [10.107, 4.682, 3.782], [0.697, 6.882, 1.725], [9.748, 2.257, 6.423], [5.792, 6.387, 6.6], [8.99, 5.426, 1.623], [4.292, 4.676, 4.882], [9.363, 7.589, 3.614], [6.075, 0.018, 10.568], [1.336, 0.746, 2.913], [2.515, 8.935, 8.218], [0.063, 7.418, 7.13], [9.039, 2.646, 2.376], [10.671, 9.559, 1.6], [10.63, 6.489, 9.893], [6.791, 5.756, 0.786], [4.793, 10.574, 8.116], [3.676, 2.18, 3.554], [8.372, 7.542, 6.094], [5.472, 2.29, 10.047], [6.277, 1.98, 2.042], [2.065, 4.484, 3.239], [3.217, 7.062, 6.435], [4.793, 7.589, 8.73], [6.489, 8.52, 1.223], [2.701, 4.567, 6.913], [3.121, 1.637, 0.892], [9.815, 1.901, 9.378], [7.354, 4.614, 8.805], [4.783, 10.438, 3.417], [7.046, 0.604, 5.096], [0.259, 1.485, 0.883], [0.631, 5.14, 6.027], [7.74, 3.131, 0.215], [4.148, 6.979, 0.926], [1.825, 1.414, 5.841], [2.537, 6.186, 9.068], [8.829, 7.801, 0.583], [0.422, 10.129, 7.359], [4.857, 4.211, 1.826], [8.408, 10.03, 3.063], [7.122, 3.15, 4.108], [3.286, 9.594, 5.674], [1.194, 7.143, 4.657]], "Zr": [[1.371, 2.589, 10.097], [2.745, 0.389, 4.266], [8.769, 5.681, 10.225], [0.694, 8.384, 3.122], [5.511, 6.153, 4.538], [9.859, 6.25, 5.183], [3.323, 2.591, 6.858], [4.695, 8.654, 2.393], [1.603, 8.577, 6.288], [5.664, 1.608, 3.94]]}}, "structure_relaxed_by_dft": {"cubic_cell_side_angstrom": 10.655, "positions_angstrom": {"Al": [[5.02, 5.462, 0.607], [10.575, 7.982, 0.232], [9.344, 2.344, 0.366], [5.974, 3.493, 8.871], [10.609, 0.601, 5.875], [6.746, 1.551, 0.396], [3.235, 3.278, 2.109], [1.064, 9.753, 8.983]], "Hf": [[2.451, 5.467, 4.932], [0.853, 5.538, 8.065], [9.11, 3.108, 8.035], [7.614, 6.018, 7.33], [3.273, 7.816, 10.021], [9.179, 8.858, 7.669], [6.472, 0.551, 7.047], [7.702, 9.511, 10.465], [4.494, 8.758, 7.098], [4.166, 0.741, 9.911], [7.708, 9.302, 4.745], [1.887, 10.552, 1.123], [9.785, 0.645, 2.467], [9.049, 3.101, 4.558], [7.144, 3.9, 2.077], [0.4, 4.865, 1.869], [7.724, 7.151, 2.215], [4.179, 5.604, 7.847]], "O": [[8.392, 0.642, 0.629], [0.753, 9.742, 4.807], [3.989, 7.045, 3.706], [7.024, 5.556, 3.349], [7.206, 2.224, 7.919], [2.535, 9.174, 2.671], [4.89, 4.887, 9.626], [4.813, 1.489, 5.942], [3.125, 2.207, 8.722], [8.448, 4.788, 5.867], [2.026, 3.919, 0.837], [5.019, 3.763, 7.417], [8.063, 7.328, 8.785], [9.486, 5.157, 8.16], [3.768, 9.645, 0.424], [0.782, 3.584, 8.398], [7.637, 9.999, 8.464], [6.208, 9.225, 6.26], [9.046, 10.086, 6.069], [10.245, 3.932, 0.154], [1.51, 8.704, 10.507], [10.011, 9.222, 9.522], [1.827, 0.457, 9.752], [9.941, 1.296, 4.322], [6.42, 7.991, 3.718], [10.079, 4.666, 3.77], [0.68, 6.87, 1.735], [9.716, 2.244, 6.406], [5.768, 6.37, 6.6], [8.971, 5.414, 1.622], [4.284, 4.623, 4.905], [9.322, 7.582, 3.623], [6.055, 0.0, 10.534], [1.311, 0.732, 2.902], [2.513, 8.908, 8.205], [0.069, 7.401, 7.123], [9.013, 2.647, 2.356], [10.643, 9.531, 1.572], [10.616, 6.477, 9.885], [6.771, 5.746, 0.788], [4.788, 10.546, 8.089], [3.649, 2.171, 3.543], [8.353, 7.526, 6.09], [5.457, 2.272, 10.002], [6.267, 1.96, 2.027], [2.053, 4.463, 3.22], [3.194, 7.043, 6.441], [4.79, 7.57, 8.718], [6.453, 8.487, 1.224], [2.682, 4.563, 6.908], [3.123, 1.633, 0.904], [9.801, 1.876, 9.337], [7.356, 4.612, 8.788], [4.765, 10.402, 3.408], [7.039, 0.604, 5.064], [0.262, 1.492, 0.873], [0.645, 5.137, 5.996], [7.711, 3.117, 0.196], [4.117, 6.942, 0.944], [1.808, 1.408, 5.822], [2.537, 6.158, 9.072], [8.81, 7.789, 0.599], [0.419, 10.106, 7.346], [4.845, 4.192, 1.829], [8.392, 9.977, 3.03], [7.092, 3.147, 4.095], [3.288, 9.564, 5.654], [1.195, 7.138, 4.641]], "Zr": [[1.347, 2.582, 10.042], [2.735, 0.379, 4.251], [8.743, 5.678, 10.205], [0.656, 8.375, 3.131], [5.509, 6.092, 4.537], [9.831, 6.221, 5.167], [3.321, 2.598, 6.825], [4.659, 8.612, 2.407], [1.61, 8.558, 6.279], [5.644, 1.61, 3.927]]}}, "run_times": ["melt and quench on the learned potential PET-MAD-S 1.6 (with VASP's single points, to correct its pressure), 6 runs (96 to 104 atoms): 3,926 to 6,239 s each on 4 vCPUs (AMD EPYC, Intel Xeon).", "r²SCAN+rVV10 relaxation in VASP, 6 runs (96 to 104 atoms): 294 to 819 s each on 16 vCPUs (AMD EPYC).", "r²SCAN response to a field in VASP, 4 runs (96 to 104 atoms): 1,230 to 1,479 s each on 16 vCPUs (AMD EPYC, Intel Xeon).", "r²SCAN+rVV10 force constants in VASP, 4 runs (96 to 104 atoms): 505 to 860 s each on 16 vCPUs (AMD EPYC, Intel Xeon).", "r²SCAN+rVV10 elastic constants in VASP, 6 runs (96 to 104 atoms): 767 to 1,356 s each on 16 vCPUs (AMD EPYC, Intel Xeon).", "HSE06 levels in VASP, 4 runs (96 to 104 atoms): 240 to 295 s each on 16 vCPUs (AMD EPYC).", "r²SCAN optical spectrum in VASP, 4 runs (96 to 104 atoms): 607 to 860 s each on 16 vCPUs (AMD EPYC, Intel Xeon)."]}